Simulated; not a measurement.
{"film": "amorphous In–Ga–Zn oxide (In:Ga:Zn = 5:1:6)", "defect": "one H in an oxygen vacancy", "method": "Plane-wave PAW DFT in VASP 6.6.1, with the potentials In_d, Ga_d_GW, Zn, O and H, at 450 eV, in a periodic amorphous cell of about 72 metal atoms, made self-consistent at the one k-point (¼, ¼, ¼). Each run begins with a rough one in PBEsol, which in a charged cell gives a BRMIX warning, as it starts from neutral atoms. Every run is a single point at a structure that r²SCAN relaxed in our DFT code, in a cell that a learned potential had quenched. A defect's structure is a minimum from a search about one site. It needn't be the lowest there, nor its charge the stable one. The cell has one defect for about 100 O, and a uniform background cancels any charge. Its O are matched to the perfect film's by the least movement, which also names any vacant site, and a distance from the defect is from the nearest of that site and its H. r²SCAN and LAK are meta-GGAs, and HSE06 is a screened hybrid. A quadrupole coupling, as NMR sees it, is C_Q = eQV_zz/h, where V_zz is the largest principal value in size of the electric field gradient at the nucleus, with the atoms at rest and no spin. η is that tensor's asymmetry, from 0 to 1, and near 1 the sign of C_Q means little. Q is 2.85783 for ²H, −25.58 for ¹⁷O, 772 for ¹¹⁵In, 107 for ⁷¹Ga and 122 for ⁶⁷Zn, in mb (Pyykkö, Mol. Phys. 116, 1328, 2018), the last good to 8%. The cores are frozen, so their polarisation is left out. The atoms described are any H, any hydroxyl's O, the nearest metal to any H on metal and, where electrons are trapped, the nearby metal or pair of metals whose spheres gain most s electrons in r²SCAN. Beside an H, those must also match the metals that hold the electrons in our DFT code. If that leaves no O or no metal, the most changed one is added, which is that within 4 Å whose 1s level the defect moves most, up or down. In, Ga and Zn count as bonded to O within 2.65, 2.35 and 2.5 Å, and to H within 2.45, 2.2 and 2.25, and H to O within 1.3.", "film's_making": "The film is modelled by 7 cubic, periodic and stoichiometric cells of 162 atoms, with no surface and no hydrogen of their own. A learned potential cooled each from a melt, at 10 K/ps from 1,900 to 700 K, at no pressure. 1 more of this film's cells was dropped for beginning to crystallise. r²SCAN relaxed the cells to zero pressure, though a cube keeps a shear stress of about 1 GPa, and aged them: it put a vacancy (neutral, and +2) or a proton at each O, or a hydride beside each metal atom, relaxed, undid that and relaxed again, and kept any form that was over 0.04 eV lower with no O–O or metal–metal bond. A wider search can still find lower ones. A sputtered or ALD film isn't made so, and its structure may differ.", "known_errors": "Against PySCF's r²SCAN with all electrons in 11 small molecules, the gradients at In, Ga and Zn were on average 10 to 12% too small with the usual potentials, and 2 to 4% with semicore ones, which free the next s and p shells. With either they were about 4% too small at O, and 3% too large at H. In four cells of amorphous InGaZnO₄, semicore potentials raised In's by 10%, Ga's by 9% and Zn's by 4%. No value here is corrected for that. In five defects' cells with the usual potentials, a cutoff of 600 eV or four k-points moved an element's in r²SCAN by under 1% on average. No larger cell was tried, and no second code has repeated a film.", "lab_check": "Against seven measured couplings of Zn, Ga and O in crystalline oxides and hydroxides, r²SCAN's median miss was 20%, which misses our bar of 15%, LAK's 20% and HSE06's 18%. r²SCAN's were 20 to 26% too small at three Ga, 43% at the one Zn, and up to 17% too large at three O. With semicore potentials, which we tried afterwards, its median miss was 18%. We found none at In or H, or in a film.", "series": "Quadrupole couplings: single H atoms in oxygen vacancies in amorphous In–Ga–Zn oxide (In:Ga:Zn = 5:1:6)", "cell": {"name": "cell 2, site 133", "atoms_with_no_defect": "In30 Ga6 Zn36 O90", "side_Å": 12.76, "film's_density_g/cm³": 6.14}, "charge": "−1", "hydrogen_is": "H on metal", "metals_about_the_vacant_site_in_the_perfect_film": "In2Zn2", "atoms_within_4_Å_of_the_defect_or_described_below,_by_their_numbers_in_this_cell,_xyz_in_Å": "the vacant site: 0.07 0.38 -0.16; H 161: 0.00 0.00 0.00; Zn 40: 1.31 -1.10 -0.04; In 11: -0.16 0.55 1.92; In 5: -1.98 0.03 -0.47; Zn 51: 1.44 2.42 -0.47; O 97: -1.71 1.71 1.17; O 125: 1.40 1.96 1.44; O 106: -1.01 -1.53 1.98; O 114: 1.56 -1.20 -1.95; O 100: -1.63 -1.88 -1.24; O 157: 2.70 -0.71 1.24; Zn 53: -0.20 -1.57 -2.63; In 7: 2.29 0.89 -2.34; O 142: 1.24 -2.84 0.69; O 91: -2.41 1.34 -1.99; O 77: 0.23 3.66 -1.47; O 108: -3.58 -0.42 0.75; Zn 37: 3.07 0.96 2.06; O 94: -0.42 -0.13 -3.88; In 9: -0.65 -3.62 0.94; Zn 61: -1.49 3.16 -2.24; O 130: 0.21 0.21 3.91", "about_this_form": ["A wider search in r²SCAN has since found a lower form at this site and charge.", "In r²SCAN this form's highest filled level lies over the conduction edge or within 0.3 eV of it, so in a larger cell the band may take its electrons.", "Its H is bonded as at charge +1, and metals nearby trap the two further electrons. Except in Ga-rich films with no In, such forms nearly always lie over their site's form at +1 in HSE06, even with the Fermi level at the conduction edge."], "nuclei": [{"nucleus": "²H of atom 161", "is": "an H on metal", "neighbours_(and_how_many_O_each_metal_has)": "Zn at 1.71 Å (3 O), In at 2.00 Å (4 O), In at 2.03 Å (4 O); nearest O at 2.69 and 2.70 Å", "C_Q_MHz": {"r²SCAN": 0.04, "LAK": -0.041, "HSE06": 0.042}, "η": {"r²SCAN": 0.96, "LAK": 1.0, "HSE06": 0.95}}, {"nucleus": "¹⁷O of atom 94", "is": "the most changed O within 4 Å", "neighbours_(and_how_many_O_each_metal_has)": "Zn at 1.88 Å (4 O), Zn at 1.92 Å (4 O), In at 2.11 Å (6 O)", "from_the_defect_Å": 3.79, "in_the_perfect_film": "Zn at 1.97 Å (4 O), Zn at 2.02 Å (4 O), In at 2.18 Å (5 O), In at 2.33 Å (6 O)", "moved_from_there_Å": 0.44, "in_the_perfect_film_in_r²SCAN": {"C_Q_MHz": 2.17, "η": 0.91}, "C_Q_MHz": {"r²SCAN": 3.93, "LAK": 3.68, "HSE06": 4.12}, "η": {"r²SCAN": 0.14, "LAK": 0.19, "HSE06": 0.12}}, {"nucleus": "⁶⁷Zn of atom 40", "is": "the nearest metal to an H on metal", "neighbours": "O at 1.90, 1.93 and 1.93 Å; H at 1.71 Å; nearest metal In at 2.95 Å", "from_the_defect_Å": 1.71, "in_the_perfect_film": "O at 1.91, 1.92, 1.94 and 1.97 Å; nearest metal Zn at 2.93 Å", "moved_from_there_Å": 0.08, "in_the_perfect_film_in_r²SCAN": {"C_Q_MHz": -16.5, "η": 0.82}, "C_Q_MHz": {"r²SCAN": 19.5, "LAK": 19.5, "HSE06": 20.0}, "η": {"r²SCAN": 0.7, "LAK": 0.71, "HSE06": 0.75}}, {"nucleus": "¹¹⁵In of atom 7", "is": "a metal with a share of the trapped electrons", "neighbours": "O at 2.18, 2.25 and 2.27 Å; nearest metal Zn at 2.56 Å", "from_the_defect_Å": 3.16, "in_the_perfect_film": "O at 2.08, 2.15, 2.15, 2.18 and 2.22 Å; nearest metal Ga at 3.02 Å", "moved_from_there_Å": 0.76, "s_electrons_gained_in_r²SCAN": 0.26, "in_the_perfect_film_in_r²SCAN": {"C_Q_MHz": -173, "η": 0.49}, "C_Q_MHz": {"r²SCAN": -336, "LAK": -348, "HSE06": -358}, "η": {"r²SCAN": 0.8, "LAK": 0.75, "HSE06": 0.79}}, {"nucleus": "⁶⁷Zn of atom 51", "is": "a metal with a share of the trapped electrons", "neighbours": "O at 1.97, 1.97 and 2.00 Å; nearest metal In at 2.56 Å", "from_the_defect_Å": 2.48, "in_the_perfect_film": "O at 1.94, 1.96, 1.97 and 2.02 Å; nearest metal Ga at 2.89 Å", "moved_from_there_Å": 0.71, "s_electrons_gained_in_r²SCAN": 0.05, "in_the_perfect_film_in_r²SCAN": {"C_Q_MHz": -19.4, "η": 0.83}, "C_Q_MHz": {"r²SCAN": -13.1, "LAK": -12.8, "HSE06": -12.8}, "η": {"r²SCAN": 0.91, "LAK": 0.81, "HSE06": 0.76}}], "other_atoms_within_4_Å": {"columns": "the atom (and its neighbours), its distance from the defect in Å, C_Q in MHz in the perfect film in r²SCAN, the same here in r²SCAN, LAK and HSE06, and η here in r²SCAN", "rows": ["In 11 (4 O and 1 H, was 5 O) 2.00 -248 -252 -250 -265 0.64", "In 5 (4 O and 1 H, was 4 O) 2.03 157 219 215 233 0.27", "O 97 (In4, was In3) 2.58 -2.98 3.01 2.80 3.19 0.67", "O 125 (InGaZn2) 2.61 1.77 2.10 2.01 2.18 0.79", "O 106 (In3Zn) 2.70 -1.71 -1.82 -1.76 -1.89 0.65", "O 114 (In2Zn2) 2.77 -2.17 1.88 1.82 2.07 0.62", "O 100 (InZn2) 2.78 3.40 3.51 3.21 3.67 0.67", "O 157 (Zn4) 3.05 -1.06 -1.51 -1.47 -1.52 0.35", "Zn 53 (4 O) 3.07 -15.3 9.5 9.7 9.8 0.80", "O 142 (In2Zn2) 3.18 2.97 3.05 2.83 3.30 0.66", "O 91 (In3Zn) 3.23 -1.94 -2.34 -2.10 -2.56 0.60", "O 77 (InGaZn2) 3.54 -2.00 2.46 2.28 2.53 0.78", "O 108 (In2Zn2) 3.68 3.22 2.55 2.40 2.68 0.86", "Zn 37 (4 O) 3.78 14.7 22.7 23.0 23.2 0.10", "In 9 (5 O) 3.80 -307 -301 -300 -320 0.63", "Zn 61 (4 O) 3.81 -22.4 -22.2 -22.6 -23.2 1.00", "O 130 (In4) 3.92 -1.30 -1.67 -1.53 -1.75 0.83"]}, "run_times": ["r²SCAN ground state, with core levels and field gradients, in VASP, 2 runs (162 atoms): 483 to 599 s each on 16 vCPUs (AMD EPYC, Intel Xeon).", "LAK ground state, with core levels and field gradients, in VASP (162 atoms): 682 s on 16 vCPUs (Intel Xeon).", "HSE06 ground state, with core levels and field gradients, in VASP (162 atoms): 3,456 s on 16 vCPUs (AMD EPYC)."]}